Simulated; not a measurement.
{"formula": "YCuSn3", "space_group": "Pbcm", "property": "electric field gradients and quadrupole couplings", "method": {"name": "r²SCAN", "program": "dft", "known_error": "In our tests on 74 crystals, 83 quadrupole couplings of various elements lay typically 10% from the measured ones, and within 25% four times in five, though small ones can be far off."}, "notes": ["The gradients are for atoms at rest. Vzz is the tensor's principal value of largest size. A coupling is the size of eQVzz/h, for the isotope's tabulated quadrupole moment Q (Stone, IAEA, INDC(NDS)-0833, 2021). A site's number counts its element's sites in the structure's order.", "Spin–orbit coupling is left out, which can move the gradients at and beside Sn. In our tests it moved some heavy elements' by next to nothing, and Bi's in Bi₂Se₃ by over half.", "The remaining notes are on the crystal's structure and ground state.", "r²SCAN puts grey tin, the reference for Sn, about 0.1 eV per atom too far below white tin, the metal (against the real difference in Mehl et al., arXiv:2010.07168). So a metal's formation energy can be about 0.1 eV too high for each Sn atom, as our fit to measured intermetallics also finds, with a wide scatter. That changes its energy above the hull only where elemental Sn is a competing phase."], "caution": "Some of these results are doubtful; see the notes after them.", "values": {"sites": {"Y": {"Vzz_1e21_V_per_m2": 1.26, "asymmetry": 0.08}, "Cu": {"Vzz_1e21_V_per_m2": 1.35, "asymmetry": 0.49, "Vzz_axis": "at 60° to its shortest bond (to Sn)", "isotope": "63Cu", "quadrupole_coupling_size_MHz": 7.21, "highest_NQR_line_MHz": 3.74}, "Sn1": {"Vzz_1e21_V_per_m2": -17.2, "asymmetry": 0.08}, "Sn2": {"Vzz_1e21_V_per_m2": 25.6, "asymmetry": 0.09}, "Sn3": {"Vzz_1e21_V_per_m2": -17.6, "asymmetry": 0.02}}}, "structure": {"cell": {"a": 12.486, "b": 6.146, "c": 6.05}, "sites": [["Y", "4d", 0.1984, 0.0048, 0.25], ["Cu", "4c", 0.3855, 0.25, 0], ["Sn", "4c", 0.0012, 0.25, 0], ["Sn", "4d", 0.2684, 0.5177, 0.25], ["Sn", "4d", 0.4471, 0.8997, 0.25]], "relaxed_in": "r²SCAN", "starting_structure": "a calculated one from the Alexandria database"}, "ground_state": {"method": "r²SCAN", "program": "dft", "energy_above_hull_meV_per_atom": 79, "magnetic_order": "none"}, "notes_on_the_results": {"notes": ["By Löwdin's projections, Cu's d orbitals hold 9.72 electrons, and dxy + dx²−y² − (dxz + dyz)/2 − dz² is −0.02, with z along the axis of Vzz. These counts move charge from anions to cations, so they compare only between sites with like neighbours, and to about 0.03 electron. A positive imbalance makes Vzz more positive, but uneven p orbitals, which aren't counted, often outweigh it.", "At Y, Sn1, Sn2 and Sn3, a coarser mesh of k-points may change the gradient by up to a quarter, or by 0.04 × 10²¹ V/m² where it is small."]}, "run_times": {"this_property": ["r²SCAN single point with electric field gradients, 2 runs (20 atoms): 46 s (196 k-points) and 71 s (432 k-points) on 16 vCPUs (Intel Xeon).", "r²SCAN single point (20 atoms, 196 k-points): 21 s on 16 vCPUs (AMD EPYC).", "Together these used 37 vCPU-minutes."]}}